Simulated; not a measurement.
{"formula": "MgIn2O4", "space_group": "Imma", "property": "phonon spectrum", "method": {"name": "harmonic phonons by finite displacements in r²SCAN", "program": "The DFT code for the forces and phonopy 4.13 for the interpolation, with our own scripts for the force constants and sums", "known_error": "In our tests of r²SCAN on insulators without moments, the highest optical frequency at Γ, without any longitudinal shift, was typically 1.3% from the measured one (91 crystals) and the entropy at 298 K 1.2% (62), with nine in ten within about 6 and 4%, but one soft polar mode was 30% too low."}, "notes": ["The force constants are from frozen waves at 5 distinct wavevectors, on a superlattice that is at least 12 Å across.", "The LO–TO splitting is from Born charges and ε∞ found by perturbation theory with r²SCAN.", "The sums over the modes are given whether or not the crystal survives to each temperature, and leave out anharmonicity and thermal expansion.", "An instability between the calculated wavevectors could be missed, as could a weak one to a uniform strain.", "The Debye temperature is that of a Debye spectrum with the same mean frequency, and can lie far from the usual one, which rests on the sound waves.", "The dispersion's lines are in the reciprocal axes of the conventional cell, and run from Γ up to the wave that doubles the primitive cell. A point with * is interpolated, which is least sure for the lowest branches, and can make a real mode imaginary. At ζ = 0 the longitudinal modes have their shift for that direction.", "Wavevectors q are in the reciprocal axes of the conventional cell.", "The remaining notes are on the crystal's structure and ground state.", "The gap of an oxide of Zn, Cd, In or tetravalent Sn in r²SCAN is often half the real one."], "values": {"has_imaginary_modes": false, "highest_frequency_cm-1": 669, "optical_frequencies_at_gamma_cm-1": [111, 113, 130, 131, 141, 142, 149, 157, 167, 216, 262, 273, 292, 321, 326, 328, 331, 347, 351, 357, 360, 369, 375, 380, 409, 422, 422, 445, 450, 469, 472, 536, 538, 539, 542, 543, 574, 648, 666], "frequencies_at_zone_boundary_cm-1": {"q = (1/2, 0, 1/2)": [71, 75, 101, 105, 107, 126, 129, 151, 152, 170, 170, 241, 258, 260, 293, 314, 315, 318, 324, 326, 335, 342, 357, 368, 377, 382, 389, 391, 444, 454, 466, 466, 470, 473, 533, 534, 547, 562, 604, 613, 654, 668], "q = (0, 1/2, 1/2)": [79, 83, 85, 89, 126, 137, 146, 161, 172, 174, 183, 187, 202, 266, 271, 291, 312, 318, 320, 324, 340, 364, 364, 383, 393, 400, 401, 404, 431, 440, 456, 459, 465, 503, 535, 536, 539, 547, 610, 623, 657, 657], "q = (0, 0, 1)": [89, 94, 112, 120, 126, 134, 137, 152, 161, 169, 178, 210, 238, 262, 266, 291, 299, 312, 331, 347, 351, 361, 380, 383, 384, 391, 398, 414, 419, 437, 455, 473, 482, 501, 530, 537, 543, 553, 609, 627, 636, 664], "q = (1/2, 1/2, 0)": [96, 96, 104, 104, 133, 133, 142, 142, 174, 174, 190, 190, 259, 259, 294, 294, 313, 313, 327, 327, 342, 342, 359, 359, 394, 394, 412, 412, 435, 435, 476, 476, 484, 484, 532, 532, 542, 542, 622, 622, 649, 649]}, "dispersion_cm-1": {"(ζ, 0, 0)": {"ζ = 0": [0, 0, 0, 111, 113, 130, 131, 141, 142, 149, 157, 182, 216, 261, 273, 292, 321, 328, 331, 347, 347, 351, 360, 361, 369, 375, 409, 422, 422, 441, 445, 450, 469, 472, 536, 538, 542, 543, 574, 648, 656, 666], "ζ = 1/2*": [57, 85, 111, 114, 124, 127, 130, 131, 150, 164, 165, 228, 260, 266, 296, 312, 319, 322, 327, 333, 337, 340, 352, 353, 382, 388, 389, 399, 441, 452, 455, 470, 471, 484, 534, 535, 543, 565, 591, 633, 643, 669], "ζ = 1": [89, 94, 112, 120, 126, 134, 137, 152, 161, 169, 178, 210, 238, 262, 266, 291, 299, 312, 331, 347, 351, 361, 380, 383, 384, 391, 398, 414, 419, 437, 455, 473, 482, 501, 530, 537, 543, 553, 609, 627, 636, 664]}, "(0, ζ, 0)": {"ζ = 0": [0, 0, 0, 113, 113, 131, 131, 141, 142, 149, 157, 167, 216, 261, 273, 292, 321, 326, 328, 331, 347, 351, 357, 360, 369, 380, 406, 422, 422, 445, 450, 469, 472, 491, 536, 538, 539, 542, 574, 639, 648, 666], "ζ = 1/2*": [72, 94, 94, 117, 126, 131, 152, 154, 162, 168, 178, 187, 188, 267, 274, 308, 311, 312, 315, 343, 343, 345, 367, 376, 378, 402, 413, 420, 420, 445, 447, 465, 474, 509, 536, 536, 536, 544, 608, 626, 650, 659], "ζ = 1": [89, 94, 112, 120, 126, 134, 137, 152, 161, 169, 178, 210, 238, 262, 266, 291, 299, 312, 331, 347, 351, 361, 380, 383, 384, 391, 398, 414, 419, 437, 455, 473, 482, 501, 530, 537, 543, 553, 609, 627, 636, 664]}, "(0, 0, ζ)": {"ζ = 0": [0, 0, 0, 111, 113, 130, 131, 141, 148, 149, 157, 167, 218, 261, 273, 292, 321, 326, 328, 335, 347, 351, 357, 360, 375, 380, 409, 412, 422, 445, 450, 459, 470, 472, 536, 539, 542, 543, 574, 646, 656, 666], "ζ = 1/2*": [62, 66, 104, 111, 126, 131, 132, 134, 138, 163, 169, 187, 231, 261, 271, 313, 317, 317, 331, 346, 350, 351, 352, 374, 379, 385, 396, 404, 430, 452, 458, 465, 469, 473, 534, 538, 542, 568, 572, 639, 648, 665], "ζ = 1": [89, 94, 112, 120, 126, 134, 137, 152, 161, 169, 178, 210, 238, 262, 266, 291, 299, 312, 331, 347, 351, 361, 380, 383, 384, 391, 398, 414, 419, 437, 455, 473, 482, 501, 530, 537, 543, 553, 609, 627, 636, 664]}}, "density_of_states": {"bin_width_cm-1": 40, "percent_of_modes": [0, 2, 8, 11, 6, 3, 3, 9, 12, 10, 6, 10, 2, 9, 1, 4, 5]}, "mean_frequency_cm-1": 344, "mean_frequency_by_element_cm-1": {"Mg": 316, "In": 175, "O": 435}, "debye_temperature_of_the_mean_frequency_K": 660, "widest_gap_cm-1": 20, "branch_groups": [{"branches": 34, "range_cm-1": [0, 510], "kinetic_energy_percent": {"O": 48, "In": 34, "Mg": 17}}, {"branches": 8, "range_cm-1": [530, 669], "kinetic_energy_percent": {"O": 94}}], "zero_point_energy_meV_per_atom": 64.0, "vibrational_free_energy_meV_per_atom": {"50 K": 64, "100 K": 62, "200 K": 54, "298 K": 38, "600 K": -48, "1000 K": -218}, "vibrational_entropy_J_per_K_mol_atoms": {"50 K": 1.1, "100 K": 4.4, "200 K": 12.3, "298 K": 19.3, "600 K": 34.4, "1000 K": 46.6}, "isochoric_heat_capacity_J_per_K_mol_atoms": {"50 K": 2.7, "100 K": 7.5, "200 K": 15.4, "298 K": 19.4, "600 K": 23.3, "1000 K": 24.3}, "isochoric_specific_heat_at_298_K_J_per_g_K": 0.428, "mean_on_site_force_constant_N_per_m": {"Mg": 155, "In": 288, "O": 195}, "rms_displacement_along_one_axis_at_298_K_Å": {"Mg": 0.076, "In": 0.068, "O": 0.077}, "rms_displacement_along_one_axis_at_0_K_Å": {"Mg": 0.05, "In": 0.033, "O": 0.054}, "rms_displacement_by_axis_at_298_K_Å": {"Mg": {"a": 0.075, "b": 0.079, "c": 0.074}, "In": {"a": 0.069, "b": 0.066, "c": 0.068}, "O": {"a": 0.078, "b": 0.076, "c": 0.076}}}, "structure": {"cell": {"a": 6.241, "b": 6.357, "c": 8.847}, "sites": [["Mg", "4c", 0.25, 0.25, 0.25], ["In", "4a", 0, 0, 0], ["In", "4e", 0, 0.25, 0.6308], ["O", "8h", 0, 0.0241, 0.2428], ["O", "8i", 0.2358, 0.25, 0.0119]], "relaxed_in": "r²SCAN", "starting_structure": "a calculated one from the Materials Project"}, "ground_state": {"method": "r²SCAN", "program": "dft", "energy_above_hull_meV_per_atom": 33, "magnetic_order": "none"}, "notes_on_the_results": {"notes": ["The optical frequencies at Γ are without the shift of the longitudinal modes, which takes none above the highest.", "The zone's boundary is listed only where a wave doubles the cell. The softest mode there has 81% of its kinetic energy on In and 16% on O. In moves furthest."]}, "run_times": {"this_property": ["r²SCAN single point, 19 runs (14 atoms, 128 k-points): 13 to 35 s each on 4 vCPUs (AMD EPYC), summing to 9.4 min.", "r²SCAN single point, 46 runs (28 atoms, 64 k-points): 10 to 26 s each on 16 vCPUs (AMD EPYC), summing to 13 min.", "r²SCAN DFPT permittivity and Born charges with their ground state (14 atoms, 108 k-points, further k-points of its own for the field's response): 73 s on 4 vCPUs (Intel Xeon Platinum 8375C).", "phonopy, phonon spectrum and thermal properties from given force constants (14 atoms): 3 s on 4 vCPUs (AMD EPYC).", "phonopy, phonon density of states from given force constants (14 atoms): 2 s on 4 vCPUs (AMD EPYC).", "phonopy, phonon dispersion from given force constants (14 atoms): 2 s on 4 vCPUs (AMD EPYC).", "Together these used 4.2 vCPU-hours."]}}